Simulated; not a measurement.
{"formula": "BiPdSbO6", "space_group": "P312", "property": "lattice thermal conductivity", "of": {"temperature_K": 600}, "method": {"name": "the phonons' Boltzmann equation with three-phonon, four-phonon and isotope scattering, and wave-like tunnelling between branches, on forces from r²SCAN", "program": "The DFT code, phono3py 4.13 and FourPhonon 1.3, with our own scripts for the force constants", "known_error": "In our test of r²SCAN near 300 K on 44 crystals that are bonded in three dimensions, it lay typically 13% above single crystals' measured values and 50% above polycrystals', and one in ten was off by a factor of 2."}, "notes": ["The crystal is taken as perfectly ordered, and any mixing of its elements on one kind of site, as in a solid solution, would usually lower the conductivity, and greatly if their masses differ widely.", "The conductivity is a mean over directions, for the perfect lattice as it is at 0 K, whether or not that survives to this temperature.", "The force constants were fitted to the forces in 158 randomly displaced supercells, with Born charges found by perturbation theory with r²SCAN.", "The strongest bonds set the cubic forces' share, which says little of a loosely held atom.", "The carriers' medians are weighted by the heat that each mode carries, and that of the free path needn't be the product of the other two. These medians follow whichever modes still carry the heat, so more scattering can raise them.", "Branches are counted from the lowest at each wavevector.", "The phonons' mesh has 1,331 wavevectors, and a listed mode's share of the heat is that of all its equivalent wavevectors together. The modes nearest Γ also stand for the longer waves that the mesh misses, so their shares, and those of the lowest frequencies, depend on the mesh.", "Tunnelling between branches is in the conductivity, and is left out of the shares of the heat and of the medians.", "Wavevectors q are in the reciprocal axes of the conventional cell.", "The vibrations are calculated without spin–orbit coupling, which can shift them with such heavy atoms.", "The remaining notes are on the crystal's structure and ground state.", "In our tests on compounds of Rh, Ir, Pd, Pt or Au with oxygen or a halogen, the gap in r²SCAN was typically 30 to 50% narrower than HSE06's, which may itself be too wide.", "With spin–orbit coupling a gap in r²SCAN is usually too narrow, so it needn't be nearer the real one than the gap without."], "values": {"conductivity_W_per_m_K": 3.5, "conductivity_by_axis_W_per_m_K": {"a": 3.8, "b": 3.8, "c": 2.9}, "isotopically_pure_conductivity_W_per_m_K": 3.5, "conductivity_in_100_nm_grains_W_per_m_K": 2.9, "conductivity_by_axis_within_one_100_nm_grain_W_per_m_K": {"a": 3.2, "b": 3.2, "c": 2.5}, "frequency_below_which_heat_is_carried_in_100_nm_grains_cm-1": {"50%": 77, "90%": 272}, "percent_of_heat_by_the_lowest_three_branches_in_100_nm_grains": 56, "lattice_thermal_diffusivity_mm2_per_s": 1.2, "isochoric_heat_capacity_MJ_per_m3_K": 2.91, "heat_carriers": {"median_free_path_nm": 10, "median_speed_km_per_s": 2.3, "median_lifetime_ps": 5.5, "percent_of_heat_capacity_that_carries_half_the_heat": 1.9}, "frequency_below_which_heat_is_carried_cm-1": {"50%": 67, "90%": 258}, "percent_of_heat_by_frequency_cm-1": {"0 to 50": 34, "50 to 100": 31, "100 to 150": 12, "150 to 200": 8, "200 to 250": 4, "250 to 300": 5, "300 to 350": 1, "over 350": 5}, "percent_of_heat_by_branch": {"1": 24, "2": 18, "3": 22, "4": 5, "5": 3, "6": 7, "7 to 27": 22}, "modes_that_carry_the_most_heat": [{"branch": 3, "at": "q = (1/11, 0, 0)", "equivalent_wavevectors": 6, "frequency_cm-1": 40, "speed_km_per_s": 5.8, "lifetime_ps": 18, "percent_of_heat": 5.4}, {"branch": 1, "at": "q = (1/11, 0, 1/11)", "equivalent_wavevectors": 12, "frequency_cm-1": 23, "speed_km_per_s": 2.6, "lifetime_ps": 44, "percent_of_heat": 4.5}, {"branch": 3, "at": "q = (1/11, 0, 1/11)", "equivalent_wavevectors": 12, "frequency_cm-1": 49, "speed_km_per_s": 5.1, "lifetime_ps": 8.5, "percent_of_heat": 3.5}, {"branch": 2, "at": "q = (1/11, 0, 1/11)", "equivalent_wavevectors": 12, "frequency_cm-1": 27, "speed_km_per_s": 3.0, "lifetime_ps": 15, "percent_of_heat": 2.1}, {"branch": 1, "at": "q = (1/11, 0, 0)", "equivalent_wavevectors": 6, "frequency_cm-1": 17, "speed_km_per_s": 2.4, "lifetime_ps": 32, "percent_of_heat": 1.7}, {"branch": 3, "at": "q = (1/11, 1/11, 0)", "equivalent_wavevectors": 6, "frequency_cm-1": 66, "speed_km_per_s": 5.0, "lifetime_ps": 10, "percent_of_heat": 1.7}, {"branch": 3, "at": "q = (0, 0, 1/11)", "equivalent_wavevectors": 2, "frequency_cm-1": 28, "speed_km_per_s": 4.6, "lifetime_ps": 23, "percent_of_heat": 1.4}, {"branch": 2, "at": "q = (1/11, 0, 0)", "equivalent_wavevectors": 6, "frequency_cm-1": 22, "speed_km_per_s": 3.2, "lifetime_ps": 15, "percent_of_heat": 1.4}], "heat_capacity_weighted_anharmonic_linewidth_percent_of_frequency": 2.3, "cubic_forces_at_classical_thermal_displacements_percent_of_harmonic": 20, "four_phonon_percent_of_heat_carrying_phonons_scattering": 13, "tunnelling_percent_of_conductivity": 11}, "structure": {"cell": {"a": 5.238, "c": 4.995}, "sites": [["Bi", "1a", 0, 0, 0], ["Pd", "1d", "1/3", "2/3", 0.5], ["Sb", "1f", "2/3", "1/3", 0.5], ["O", "6l", -0.001, 0.364, 0.2809]], "relaxed_in": "r²SCAN", "starting_structure": "a calculated one, made by putting other elements into a structure from the Materials Project or the Crystallography Open Database and relaxing it with the learned potential PET-OMat"}, "ground_state": {"method": "r²SCAN", "program": "dft", "energy_above_hull_meV_per_atom": 0, "magnetic_order": "none"}, "notes_on_the_results": {"notes": ["The conductivity would be 15% higher without four-phonon scattering, and unchanged in the relaxation-time approximation.", "Our own correction for the longest sound waves, which phono3py's mesh samples poorly, gives 8% of the conductivity.", "The grains' walls are taken to scatter every phonon. The conductivity in grains includes 0.38 W/(m K) of tunnelling, which was calculated again with the walls' scattering added to the modes' widths. The values by axis within one grain include tunnelling.", "Tunnelling isn't calculated again for the mean values without four-phonon scattering and with one isotope of each element, but is held at 0.38 W/(m K).", "By the fitted force constants, the lowest optical mode at Γ is 101 cm⁻¹, moving the atoms mostly along c, with 55% of its kinetic energy on Bi, 23% on O and 20% on Pd; and the lowest mode of the waves that double the cell, at L, is 48 cm⁻¹, moving the atoms mostly perpendicular to c, with 50% of its kinetic energy on Bi, 22% on Sb, 15% on O and 14% on Pd. A mode can be low because its atoms are heavy, so these shares needn't show which atom is held most loosely.", "A separate calculation of its harmonic spectrum, by frozen waves, found no imaginary mode at its own wavevectors."]}, "run_times": {"this_property": ["Drawing of randomly displaced supercells: 2 s on 4 vCPUs (AMD EPYC).", "r²SCAN single point, 98 runs: from 10 s (45 atoms, 12 k-points) to 28 s (45 atoms, 36 k-points) on 16 vCPUs (AMD EPYC), summing to 23 min.", "r²SCAN single point, 64 runs: from 16 s (27 atoms, 16 k-points) to 39 s (36 atoms, 16 k-points) on 4 vCPUs (AMD EPYC), summing to 30 min.", "r²SCAN DFPT permittivity and Born charges with their ground state (9 atoms, 150 k-points, further k-points of its own for the field's response): 19 s on 16 vCPUs (AMD EPYC).", "phono3py and FourPhonon, phonon Boltzmann transport with three-phonon scattering and randomly sampled four-phonon processes, after a fit of force constants to given forces (9 atoms, 1,331 three-phonon q-points): 4.4 min on 16 vCPUs (AMD EPYC).", "Together these used 9.3 vCPU-hours."]}}